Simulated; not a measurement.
{"formula": "Ba2DyPaS6", "space_group": "P2_1/c", "property": "effective masses", "method": {"name": "r²SCAN+rVV10 without spin–orbit coupling or phonons, as the bare bands' conductivity masses, averaged over each edge's carriers at 300 K", "program": "Our DFT code and BoltzTraP2 26.3.1"}, "notes": ["A carrier's mass is the harmonic mean over directions.", "The distance to the next band is the least at one k-point, among the states within 0.1 eV of the edge.", "A density-of-states mass gives the effective density of states at 300 K, and can lie under the conductivity mass where a band isn't parabolic.", "Real 4f levels, which are left out, can lie within the gap, and then take the place of a band edge.", "Values are capped at 50 mₑ. A heavier mass is only rough, and the interpolation's noise can make it far too light.", "In reality an actinide's 5f bands are much changed by spin–orbit coupling and by correlation, which are left out, so the figures for any edge that is made of them are only a rough guide.", "Coordinates of k are in the reciprocal axes of the conventional cell.", "The remaining notes are on the crystal's structure and ground state.", "Few compounds of Pa have been made, so a missing competing phase is likelier than usual.", "Dy is calculated as trivalent, with its 4f electrons held in the core, so their moment and levels are left out. Its PAW file is pslibrary's, regenerated with an added f projector that was set by agreement with VASP.", "The gap in r²SCAN+rVV10 is usually too narrow, but the 4f levels that are left out, above all Pr's and Tb's, can really lie inside a wide gap, and make the real one narrower still.", "With spin–orbit coupling a gap in r²SCAN+rVV10 is usually too narrow, so it needn't be nearer the real one than the gap without.", "The ground state's values with spin–orbit coupling are our DFT code's without it, plus the changes that VASP finds in r²SCAN, since our DFT code can't add it with our PAW files that hold 4f electrons in the core."], "caution": "Some of these results are doubtful; see the notes after them.", "structure": {"cell": {"a": 7.173, "b": 7.435, "c": 12.552, "beta": 124.77}, "sites": [["Ba", "4e", 0.2331, 0.0616, 0.7495], ["Dy", "2a", 0, 0, 0], ["Pa", "2d", 0.5, 0, 0.5], ["S", "4e", 0.1599, 0.1988, 0.456], ["S", "4e", 0.2582, 0.7062, 0.4549], ["S", "4e", 0.3387, 0.0188, 0.2533]], "relaxed_in": "r²SCAN+rVV10", "starting_structure": "a calculated one from the Alexandria database"}, "values": {"electron_mass_mₑ": "over 50", "electron_masses_by_direction_mₑ": {"at 18° from a": "over 50", "along b": "over 50", "at 18° from the normal to the ab plane": "over 50"}, "electron_density_of_states_mass_mₑ": 21, "effective_density_of_conduction_states_at_300_K_per_cm3": 2.4e+21, "conduction_bottom_at": "zone-boundary point k = (0.5, 0, 0)", "distance_to_the_next_conduction_band_eV": 0.0, "hole_mass_mₑ": 3.8, "hole_masses_by_direction_mₑ": {"at 17° from the normal to the ab plane": 3.1, "at 17° from a": 3.9, "along b": 4.8}, "hole_density_of_states_mass_mₑ": 9.7, "effective_density_of_valence_states_at_300_K_per_cm3": 7.5e+20, "valence_top_at": "near k = (0.45, 0.38, −0.67)", "distance_to_the_next_valence_band_eV": 0.0}, "ground_state": {"method": "r²SCAN+rVV10", "program": "our DFT code", "energy_above_hull_meV_per_atom": 0, "magnetic_order_without_4f_moments": "none"}, "notes_on_the_results": {"notes": ["Electrons, whose edge lies at the zone-boundary point k = (0.5, 0, 0): 66 mₑ at 18° from a, 100 along b and 140 at 18° from the normal to the ab plane, with a harmonic mean of 92. Their density-of-states mass, with all bands and valleys, is 21.1 mₑ. At the edge's own wavevector, the next band lies 0.01 eV higher. Among the states within 0.1 eV of the edge, that vertical distance falls to zero.", "The remaining notes are on the crystal's structure and ground state.", "The ground state's band edges weren't searched for again with spin–orbit coupling, so its gap with that may be too wide."], "on_the_method": {"known_error": "We have no test on bands as narrow as its electrons' and holes', whose masses depend strongly on the functional, and whose real carriers often hop as small polarons."}}, "run_times": {"this_property": ["Our DFT code, r²SCAN+rVV10 single point with band energies, 6 runs (20 atoms, 24 k-points): from 16 s (bands at 33 k-points) to 81 s (bands at 320 k-points) on 16 vCPUs (Intel Xeon), summing to 5.6 min.", "Our DFT code, r²SCAN+rVV10 single point with band energies (20 atoms, 24 k-points, bands at 1 k-point): 27 s on 4 vCPUs (Intel Xeon).", "BoltzTraP2, band interpolation and Boltzmann transport (20 atoms, 20 bands, 706 irreducible k-points): 27 s on 4 vCPUs (AMD EPYC).", "Together these used 93 vCPU-minutes."]}}